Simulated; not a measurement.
{"formula": "B2TeO6", "space_group": "P2_1/c", "property": "spin–orbit splittings at the band edges", "method": {"name": "r²SCAN with spin–orbit coupling", "program": "dft", "known_error": "In our tests on 11 semiconductors with no atom heavier than tellurium, r²SCAN's split-off energies were typically 5% under the measured ones (in Carrier and Wei, arXiv:cond-mat/0403409), while its gaps are usually too narrow, and its spin splittings have had only one test against measurement (Sakano et al., arXiv:1205.3005)."}, "notes": ["The bands, and so the gap, were made self-consistent with spin–orbit coupling, with no atom moved.", "The crystal has an inversion, which with time reversal keeps every level twofold, so no band's spins are split.", "Coordinates of k are in the reciprocal axes of the conventional cell.", "The remaining notes are on the crystal's structure and ground state.", "The gap in r²SCAN is typically 20 to 30% too narrow, by our tests."], "values": {"r²SCAN_gap_without_the_coupling_eV": 4.01, "r²SCAN_gap_with_the_coupling_eV": 4.02, "valence_top_at": "near k = (0.13, 0.08, −0.5)", "conduction_bottom_at": "Γ", "valence_spin_splitting_meV": 0, "valence_spin_splitting_coefficient_α_eV_Å": 0, "conduction_spin_splitting_meV": 0, "conduction_spin_splitting_coefficient_α_eV_Å": 0}, "structure": {"cell": {"a": 5.195, "b": 8.737, "c": 11.064, "beta": 101.9}, "sites": [["B", "4e", 0.0004, 0.2213, 0.1151], ["B", "4e", 0.4483, 0.6238, 0.1364], ["Te", "4e", 0.4349, 0.7083, 0.8674], ["O", "4e", 0.0789, 0.6314, 0.8612], ["O", "4e", 0.2161, 0.6235, 0.4048], ["O", "4e", 0.2493, 0.1739, 0.1156], ["O", "4e", 0.3557, 0.7441, 0.1944], ["O", "4e", 0.4395, 0.0202, 0.6846], ["O", "4e", 0.4428, 0.1507, 0.4641]], "relaxed_in": "r²SCAN", "starting_structure": "a calculated one from the Alexandria database"}, "ground_state": {"method": "r²SCAN", "program": "dft", "energy_above_hull_meV_per_atom": 114, "magnetic_order": "none"}, "notes_on_the_results": {"notes": ["Without the coupling, neither edge is a threefold level that lies clear of the other bands, so no split-off energy is given."]}, "run_times": {"this_property": ["r²SCAN+SOC single point with band energies (36 atoms, 24 k-points, with a search for the band edges over many further k-points): 21 s on 16 vCPUs (AMD EPYC)."]}}